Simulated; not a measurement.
{"series": "Ions by the loss of NMe2 from Sn(NMe2)X2, in the gas", "what_changes": "the ligand X", "about": "These values are gathered from the members' own records, and the series may have further members that aren't given here. A pair of members is compared in the methods that have both. The methods disagree on it if two put it in opposite orders, each by more than any stated margin, and it's otherwise too close to tell if one is within that margin. Signs are counted likewise. A percentage is null where the mean size is within the margin. Agreement between methods doesn't show that they're right.", "quantities": [{"quantity": "the threshold at 0 K of dissociative attachment, with the electron on what is lost, in eV", "methods_and_checks": ["A threshold is the least energy that an electron has to bring for the parts at rest, with no barrier or resonance calculated, and a negative one means that the step gives out energy. Single points in PySCF, in a triple-zeta basis with diffuse functions (quadruple zeta for CCSD(T)), on ωB97X-D3(BJ) structures, with a shared spin–orbit shift and, unless the value is vertical, zero-point energy. A member may never have been made. Each ion has the lowest form that any start reached. Other isomers weren't searched for, and may lie lower. Thresholds of attachment aren't checked against measurements."], "members": [{"member": "e⁻ + SnH2(NMe2) → SnH2 + NMe2⁻ (X = H)", "ωB97M-V": 1.08, "PBE0-D3(BJ)": 1.2, "r²SCAN-D4": 1.22, "B2GP-PLYP-D3(BJ)": 1.17, "CCSD(T)": 1.1}, {"member": "e⁻ + SnMe2(NMe2) → SnMe2 + NMe2⁻ (X = Me)", "ωB97M-V": 1.07, "PBE0-D3(BJ)": 1.16, "r²SCAN-D4": 1.18, "B2GP-PLYP-D3(BJ)": 1.12, "CCSD(T)": 1.11}, {"member": "e⁻ + SnCl2(NMe2) → SnCl2 + NMe2⁻ (X = Cl)", "ωB97M-V": 0.56, "PBE0-D3(BJ)": 0.65, "r²SCAN-D4": 0.69, "B2GP-PLYP-D3(BJ)": 0.59, "CCSD(T)": 0.54}], "agreement": {"margin": 0.05, "all methods": {"on_each_member's_sign": {"agree": 3, "disagree": 0}, "on_each_pair's_order": {"agree": 2, "disagree": 0, "too_close_to_tell": 1}}, "PBE0-D3(BJ) against ωB97M-V": {"on_each_member's_sign": {"agree": 3, "disagree": 0}, "on_each_pair's_order": {"agree": 2, "disagree": 0, "too_close_to_tell": 1}, "mean_difference": 0.1, "mean_absolute_difference_as_percent_of_the_mean_size": 11.1, "mean_absolute_difference_in_changes_between_members_as_percent_of_their_mean_size": 5.8}, "r²SCAN-D4 against ωB97M-V": {"on_each_member's_sign": {"agree": 3, "disagree": 0}, "on_each_pair's_order": {"agree": 2, "disagree": 0, "too_close_to_tell": 1}, "mean_difference": 0.127, "mean_absolute_difference_as_percent_of_the_mean_size": 14.0, "mean_absolute_difference_in_changes_between_members_as_percent_of_their_mean_size": 5.8}, "B2GP-PLYP-D3(BJ) against ωB97M-V": {"on_each_member's_sign": {"agree": 3, "disagree": 0}, "on_each_pair's_order": {"agree": 2, "disagree": 0, "too_close_to_tell": 1}, "mean_difference": 0.0567, "mean_absolute_difference_as_percent_of_the_mean_size": 6.3, "mean_absolute_difference_in_changes_between_members_as_percent_of_their_mean_size": 11.5}, "CCSD(T) against ωB97M-V": {"on_each_member's_sign": {"agree": 3, "disagree": 0}, "on_each_pair's_order": {"agree": 2, "disagree": 0, "too_close_to_tell": 1}, "mean_difference": 0.0133, "mean_absolute_difference_as_percent_of_the_mean_size": 3.0, "mean_absolute_difference_in_changes_between_members_as_percent_of_their_mean_size": 11.5}}}, {"quantity": "the threshold at 0 K of dissociative ionisation, in eV", "methods_and_checks": ["A threshold is the least energy that an electron has to bring for the parts at rest, with no barrier or resonance calculated, and a negative one means that the step gives out energy. Single points in PySCF, in a triple-zeta basis with diffuse functions (quadruple zeta for CCSD(T)), on ωB97X-D3(BJ) structures, with a shared spin–orbit shift and, unless the value is vertical, zero-point energy. A member may never have been made. Each ion has the lowest form that any start reached. Other isomers weren't searched for, and may lie lower. The check that follows covers only the members that are marked as within it. On 16 measured thresholds of dissociative ionisation (of halomethanes, three hydrides and three carbonyls), ωB97M-V is off by a mean of 0.25 eV (2.1%), which passes the limit of 3% that was set beforehand, as do its trends."], "members": [{"member": "e⁻ + SnH2(NMe2) → SnH2⁺ (as loosely held pieces) + NMe2 + 2 e⁻ (X = H)", "note": "SnH2⁺ has 2 stretched or broken Sn–H bonds (2.47 Å) and 1 new H–H contact at a bonding distance (0.76 Å). Without the long bonds, its pieces are Sn (Hirshfeld charge +0.86) and H2 (Hirshfeld charge +0.14). So this value isn't comparable with an intact ion's.", "ωB97M-V": 9.27, "PBE0-D3(BJ)": 9.35, "r²SCAN-D4": 9.44, "B2GP-PLYP-D3(BJ)": 9.26, "CCSD(T)": 9.36}, {"member": "e⁻ + SnMe2(NMe2) → SnMe2⁺ + NMe2 + 2 e⁻ (X = Me)", "ωB97M-V": 9.2, "PBE0-D3(BJ)": 9.13, "r²SCAN-D4": 9.13, "B2GP-PLYP-D3(BJ)": 9.25, "CCSD(T)": 9.39}, {"member": "e⁻ + SnCl2(NMe2) → SnCl2⁺ + NMe2 + 2 e⁻ (X = Cl)", "ωB97M-V": 10.97, "PBE0-D3(BJ)": 10.9, "r²SCAN-D4": 10.91, "B2GP-PLYP-D3(BJ)": 11.03, "CCSD(T)": 11.06}], "agreement": {"margin": 0.05, "all methods": {"on_each_member's_sign": {"agree": 3, "disagree": 0}, "on_each_pair's_order": {"agree": 2, "disagree": 0, "too_close_to_tell": 1}}, "PBE0-D3(BJ) against ωB97M-V": {"on_each_member's_sign": {"agree": 3, "disagree": 0}, "on_each_pair's_order": {"agree": 3, "disagree": 0}, "mean_difference": -0.02, "mean_absolute_difference_as_percent_of_the_mean_size": 0.7, "mean_absolute_difference_in_changes_between_members_as_percent_of_their_mean_size": 8.5}, "r²SCAN-D4 against ωB97M-V": {"on_each_member's_sign": {"agree": 3, "disagree": 0}, "on_each_pair's_order": {"agree": 3, "disagree": 0}, "mean_difference": 0.0133, "mean_absolute_difference_as_percent_of_the_mean_size": 1.0, "mean_absolute_difference_in_changes_between_members_as_percent_of_their_mean_size": 13.6}, "B2GP-PLYP-D3(BJ) against ωB97M-V": {"on_each_member's_sign": {"agree": 3, "disagree": 0}, "on_each_pair's_order": {"agree": 2, "disagree": 0, "too_close_to_tell": 1}, "mean_difference": 0.0333, "mean_absolute_difference_as_percent_of_the_mean_size": 0.4, "mean_absolute_difference_in_changes_between_members_as_percent_of_their_mean_size": 4.0}, "CCSD(T) against ωB97M-V": {"on_each_member's_sign": {"agree": 3, "disagree": 0}, "on_each_pair's_order": {"agree": 2, "disagree": 0, "too_close_to_tell": 1}, "mean_difference": 0.123, "mean_absolute_difference_as_percent_of_the_mean_size": 1.3, "mean_absolute_difference_in_changes_between_members_as_percent_of_their_mean_size": 5.6}}}, {"quantity": "the threshold at 0 K of dissociative attachment, with the electron on what remains, in eV", "methods_and_checks": ["A threshold is the least energy that an electron has to bring for the parts at rest, with no barrier or resonance calculated, and a negative one means that the step gives out energy. Single points in PySCF, in a triple-zeta basis with diffuse functions (quadruple zeta for CCSD(T)), on ωB97X-D3(BJ) structures, with a shared spin–orbit shift and, unless the value is vertical, zero-point energy. A member may never have been made. Each ion has the lowest form that any start reached. Other isomers weren't searched for, and may lie lower. Thresholds of attachment aren't checked against measurements."], "members": [{"member": "e⁻ + SnH2(NMe2) → SnH2⁻ + NMe2 (X = H)", "ωB97M-V": 0.41, "PBE0-D3(BJ)": 0.36, "r²SCAN-D4": 0.28, "B2GP-PLYP-D3(BJ)": 0.52, "CCSD(T)": 0.44}, {"member": "e⁻ + SnMe2(NMe2) → SnMe2⁻ + NMe2 (X = Me)", "ωB97M-V": 0.83, "PBE0-D3(BJ)": 0.78, "r²SCAN-D4": 0.69, "B2GP-PLYP-D3(BJ)": 0.88, "CCSD(T)": 0.86}, {"member": "e⁻ + SnCl2(NMe2) → SnCl2⁻ + NMe2 (X = Cl)", "ωB97M-V": -0.57, "PBE0-D3(BJ)": -0.56, "r²SCAN-D4": -0.56, "B2GP-PLYP-D3(BJ)": -0.5, "CCSD(T)": -0.53}], "agreement": {"margin": 0.05, "all methods": {"on_each_member's_sign": {"agree": 3, "disagree": 0}, "on_each_pair's_order": {"agree": 3, "disagree": 0}}, "PBE0-D3(BJ) against ωB97M-V": {"on_each_member's_sign": {"agree": 3, "disagree": 0}, "on_each_pair's_order": {"agree": 3, "disagree": 0}, "mean_difference": -0.03, "mean_absolute_difference_as_percent_of_the_mean_size": 6.1, "mean_absolute_difference_in_changes_between_members_as_percent_of_their_mean_size": 4.3}, "r²SCAN-D4 against ωB97M-V": {"on_each_member's_sign": {"agree": 3, "disagree": 0}, "on_each_pair's_order": {"agree": 3, "disagree": 0}, "mean_difference": -0.0867, "mean_absolute_difference_as_percent_of_the_mean_size": 15.5, "mean_absolute_difference_in_changes_between_members_as_percent_of_their_mean_size": 10.7}, "B2GP-PLYP-D3(BJ) against ωB97M-V": {"on_each_member's_sign": {"agree": 3, "disagree": 0}, "on_each_pair's_order": {"agree": 3, "disagree": 0}, "mean_difference": 0.0767, "mean_absolute_difference_as_percent_of_the_mean_size": 12.7, "mean_absolute_difference_in_changes_between_members_as_percent_of_their_mean_size": 4.3}, "CCSD(T) against ωB97M-V": {"on_each_member's_sign": {"agree": 3, "disagree": 0}, "on_each_pair's_order": {"agree": 3, "disagree": 0}, "mean_difference": 0.0333, "mean_absolute_difference_as_percent_of_the_mean_size": 5.5, "mean_absolute_difference_in_changes_between_members_as_percent_of_their_mean_size": 0.7}}}]}